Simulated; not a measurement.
{"formula": "Cs3KCo2Cl8", "space_group": "P-3m1", "property": "band gap", "method": {"name": "HSE06, without phonons or spin–orbit coupling", "program": "dft", "known_error": "In our tests on 44 magnetic insulators of 3d metals, HSE06 missed the measured gap, mostly an edge of absorption, by 0.7 eV on average, and was usually too wide."}, "notes": ["Whether the gap is direct is judged in the zone of the magnetic cell, which is twice as large as the crystal's primitive cell and folds its bands.", "Excitations within a partly filled d shell can absorb light far below this gap.", "The remaining notes are on the crystal's structure and ground state.", "r²SCAN+U+rVV10 can choose the wrong magnetic order, or give one to a crystal that really has none."], "caution": "The crystal's structure or ground state is in some doubt; see the notes after the results.", "structure": {"cell": {"a": 7.402, "c": 9.634}, "sites": [["Cs", "1a", 0, 0, 0], ["Cs", "2d", "1/3", "2/3", 0.3718], ["K", "1b", 0, 0, 0.5], ["Co", "2d", "1/3", "2/3", 0.7995], ["Cl", "2d", "1/3", "2/3", 0.0305], ["Cl", "6i", 0.1718, 0.8282, 0.701]], "relaxed_in": "r²SCAN+U+rVV10 (U = 2.3 eV on Co)", "starting_structure": "a calculated one from the Alexandria database"}, "values": {"band_gap_eV": 4.63, "gap_type": "indirect, but nearly direct", "least_direct_gap_eV": 4.65, "sizes_of_the_largest_moments_within_atomic_spheres_μB": {"Co": 2.58}}, "ground_state": {"method": "r²SCAN+U+rVV10", "program": "dft", "energy_above_hull_meV_per_atom": 38, "band_gap_eV": 3.59, "magnetic_order": "antiferromagnetic", "kind_of_order_is_decided_in_this_method": false}, "notes_on_the_results": {"notes": ["The remaining notes are on the crystal's structure and ground state.", "The magnetic order is undecided, since the lowest states are too close to rank with confidence.", "The gap depends on the order: in r²SCAN+U+rVV10 and on the same k-points, another state, with a net moment of 6.0 μB per formula unit, has a gap that is 0.10 eV narrower."]}, "run_times": {"this_property": ["HSE06 single point with band energies (28 atoms, 8 k-points, bands at 5 k-points, spin-polarised): 1.7 min on 32 vCPUs (Intel Xeon)."]}}